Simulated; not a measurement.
{"formula": "AlVO4", "space_group": "I-4", "property": "phonon spectrum", "method": {"name": "harmonic phonons by finite displacements in r²SCAN", "program": "The DFT code for the forces and phonopy 4.13 for the interpolation, with our own scripts for the force constants and sums", "known_error": "In our tests of r²SCAN on insulators without moments, the highest optical frequency at Γ, without any longitudinal shift, was typically 1.3% from the measured one (91 crystals) and the entropy at 298 K 1.2% (62), with nine in ten within about 6 and 4%, but one soft polar mode was 30% too low."}, "notes": ["The force constants are from frozen waves at 14 distinct wavevectors, on a superlattice that is at least 22 Å across. One further wave was calculated apart, and the interpolation doesn't use it.", "The LO–TO splitting is from Born charges and ε∞ found by perturbation theory with r²SCAN.", "The optical frequencies at Γ are without the shift of the longitudinal modes.", "The sums over the modes are given whether or not the crystal survives to each temperature, and leave out anharmonicity and thermal expansion.", "An instability between the calculated wavevectors could be missed, as could a weak one to a uniform strain.", "The Debye temperature is that of a Debye spectrum with the same mean frequency, and can lie far from the usual one, which rests on the sound waves.", "A negative frequency is an imaginary one.", "Wavevectors q are in the reciprocal axes of the conventional cell.", "The remaining notes are on the crystal's structure and ground state.", "In our tests on thirteen oxides of pentavalent V, the gap in r²SCAN was from 13% narrower than the measured one to 30% wider, and more often wider."], "caution": "Some of these results are doubtful; see the notes after them.", "structure": {"cell": {"a": 5.547, "c": 7.937}, "sites": [["Al", "2a", 0, 0, 0], ["V", "2c", 0, 0.5, 0.25], ["O", "8g", 0.0439, 0.2536, 0.1267]], "relaxed_in": "r²SCAN", "starting_structure": "a calculated one from the Alexandria database"}, "values": {"has_imaginary_modes": null, "highest_frequency_cm-1": 1076, "optical_frequencies_at_gamma_cm-1": [44, 44, 141, 318, 320, 358, 358, 361, 569, 572, 572, 906, 906, 908, 1043], "highest_longitudinal_frequency_at_gamma_cm-1": 1075, "frequencies_at_zone_boundary_cm-1": {"q = (0, 0, 1)": [6, 6, 198, 213, 213, 225, 276, 276, 294, 316, 432, 493, 585, 585, 911, 911, 1069, 1072], "q = (1/2, 0, 1/2)": [13, 15, 74, 186, 208, 240, 271, 292, 338, 345, 358, 552, 575, 582, 907, 910, 1060, 1066], "q = (1/2, 1/2, 0)": [32, 37, 179, 207, 209, 241, 265, 279, 292, 326, 435, 495, 584, 584, 910, 912, 1068, 1072]}, "dispersion_cm-1": {"(ζ, 0, 0)": {"ζ = 0": [0, 0, 0, 44, 45, 141, 318, 320, 358, 361, 386, 569, 572, 590, 906, 908, 1043, 1073], "ζ = 1/4*": [9, 49, 59, 85, 100, 183, 308, 318, 344, 359, 383, 562, 572, 585, 907, 910, 1049, 1070], "ζ = 1/2": [9, 112, 123, 142, 164, 222, 282, 310, 326, 344, 384, 528, 577, 590, 909, 913, 1061, 1068], "ζ = 3/4*": [-4, 120, 171, 179, 202, 208, 281, 297, 308, 325, 415, 496, 581, 592, 912, 913, 1067, 1071], "ζ = 1": [6, 6, 198, 213, 213, 225, 276, 276, 294, 316, 432, 493, 585, 585, 911, 911, 1069, 1072]}, "(ζ, ζ, 0)": {"ζ = 0": [0, 0, 0, 44, 45, 141, 318, 320, 358, 361, 386, 569, 572, 590, 906, 908, 1043, 1073], "ζ = 1/8*": [28, 30, 36, 71, 80, 163, 314, 319, 352, 354, 391, 570, 571, 581, 907, 909, 1047, 1072], "ζ = 1/4": [31, 34, 95, 124, 138, 205, 300, 317, 332, 334, 404, 550, 576, 580, 908, 910, 1055, 1074], "ζ = 3/8*": [30, 35, 150, 173, 191, 235, 282, 293, 307, 325, 422, 516, 582, 584, 910, 911, 1063, 1075], "ζ = 1/2": [32, 37, 179, 207, 209, 241, 265, 279, 292, 326, 435, 495, 584, 584, 910, 912, 1068, 1072]}, "(0, 0, ζ)": {"ζ = 0": [0, 0, 0, 44, 44, 141, 318, 323, 358, 358, 390, 572, 572, 585, 906, 906, 1043, 1075], "ζ = 1/4*": [14, 14, 58, 76, 76, 163, 316, 321, 351, 351, 394, 573, 573, 575, 908, 908, 1047, 1075], "ζ = 1/2": [7, 7, 111, 130, 130, 206, 305, 319, 330, 330, 404, 548, 579, 579, 909, 909, 1055, 1076], "ζ = 3/4*": [7, 7, 164, 182, 182, 232, 293, 298, 298, 317, 419, 514, 584, 584, 910, 910, 1063, 1076], "ζ = 1": [6, 6, 198, 213, 213, 225, 276, 276, 294, 316, 432, 493, 585, 585, 911, 911, 1069, 1072]}}, "density_of_states": {"bin_width_cm-1": 100, "percent_of_modes": [12, 15, 15, 17, 3, 16, 0, 0, 0, 11, 11]}, "mean_frequency_cm-1": 448, "mean_frequency_by_element_cm-1": {"Al": 473, "V": 442, "O": 444}, "debye_temperature_of_the_mean_frequency_K": 860, "widest_gap_cm-1": 314, "branch_groups": [{"branches": 6, "range_cm-1": [0, 245], "kinetic_energy_percent": {"O": 74, "V": 18}}, {"branches": 5, "range_cm-1": [265, 435], "kinetic_energy_percent": {"O": 77, "V": 12, "Al": 11}}, {"branches": 3, "range_cm-1": [483, 592], "kinetic_energy_percent": {"Al": 61, "V": 25, "O": 14}}, {"branches": 2, "range_cm-1": [906, 914], "kinetic_energy_percent": {"O": 78, "V": 20}}, {"branches": 2, "range_cm-1": [1043, 1076], "kinetic_energy_percent": {"O": 86}}], "zero_point_energy_meV_per_atom": 83.4, "vibrational_free_energy_meV_per_atom": {"50 K": 83, "100 K": 80, "200 K": 70, "298 K": 53, "600 K": -32, "1000 K": -198}, "vibrational_entropy_J_per_K_mol_atoms": {"50 K": 2.7, "100 K": 6.4, "200 K": 13.7, "298 K": 19.8, "600 K": 33.6, "1000 K": 45.3}, "isochoric_heat_capacity_J_per_K_mol_atoms": {"50 K": 3.6, "100 K": 7.6, "200 K": 13.5, "298 K": 17.0, "600 K": 21.9, "1000 K": 23.7}, "isochoric_specific_heat_at_298_K_J_per_g_K": 0.721, "mean_on_site_force_constant_N_per_m": {"Al": 430, "V": 872, "O": 305}, "rms_displacement_along_one_axis_at_298_K_Å": null, "rms_displacement_along_one_axis_at_0_K_Å": null, "rms_displacement_by_axis_at_298_K_Å": null}, "ground_state": {"method": "r²SCAN", "program": "dft", "energy_above_hull_meV_per_atom": 40, "magnetic_order": "none"}, "notes_on_the_results": {"notes": ["No mode is imaginary at the wavevectors that were calculated. Between them the interpolation dips to 8i cm⁻¹ in a few modes, which is probably its own error. Calculated directly at q = (1/3, 0, 1/3), where it gave 8i, the lowest mode is 13 cm⁻¹. At its other dips, calculated directly, the lowest mode is 8 cm⁻¹ at q = (2/3, 0, 0).", "The mode of 6 cm⁻¹ at the zone-boundary point q = (0, 0, 1) is within the calculation's noise of zero, and so might be imaginary.", "The zone's boundary is listed only where a wave doubles the cell. The softest mode there has 72% of its kinetic energy on O and 18% on V. O moves furthest.", "The displacements are unsettled and may be far off, and the sums at 50 to 200 K are less sure than the rest, since they rest on the longest waves, which the interpolation makes too soft.", "The dispersion's lines are in the reciprocal axes of the conventional cell, and run from Γ up to the wave that doubles the primitive cell. A point with * is interpolated, which is least sure for the lowest branches, and can make a real mode imaginary. At ζ = 0 the longitudinal modes have their shift for that direction. Here the interpolation may well make the lowest modes too soft.", "The remaining notes are on the crystal's structure and ground state.", "The crystal lies 40 meV per atom above another structure of this formula, one from the Materials Project in space group P-1."]}, "run_times": {"this_property": ["r²SCAN single point, 227 runs: from 9 s (6 atoms, 4×4×4 k-mesh) to 51 s (18 atoms, 32 k-points) on 4 vCPUs (Intel Xeon), summing to 2.0 h.", "r²SCAN DFPT permittivity and Born charges with their ground state (6 atoms, 4×4×4 k-mesh, further k-points of its own for the field's response): 13 s on 4 vCPUs (Intel Xeon).", "phonopy, phonon spectrum and thermal properties from given force constants (6 atoms): 3 s on 4 vCPUs (AMD EPYC).", "phonopy, phonon density of states from given force constants (6 atoms): 3 s on 4 vCPUs (AMD EPYC).", "phonopy, phonon dispersion from given force constants (6 atoms): 1 s on 4 vCPUs (AMD EPYC).", "Together these used 7.9 vCPU-hours."]}}